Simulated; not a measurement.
{"series": "Core levels after adsorption of SiH2Cl2 on bare oxides", "what_changes": "the oxide", "about": "These values are gathered from the members' own records, and the series may have further members that aren't given here. A pair of members is compared in the methods that have both. The methods disagree on it if two put it in opposite orders, each by more than any stated margin, and it's otherwise too close to tell if one is within that margin. Signs are counted likewise. A percentage is null where the mean size is within the margin. Agreement between methods doesn't show that they're right.", "quantities": [{"quantity": "Si 2p3/2 binding energy from the clean face's vacuum level, in eV", "methods_and_checks": ["Plane-wave PAW DFT in VASP 6.6.1, as the difference of total energies with and without a core hole, corrected on a surface for the hole's periodic images. Each functional takes the same structure, which r²SCAN+rVV10 in our DFT code relaxed, mostly from a learned potential's proposal. Each element's binding energies are tied to one measured line, so the functionals' agreement on their size shows little, and it's their changes between members that test them. The runs have a frozen core, and on our test molecules r²SCAN's 2p shifts of Al, Si, P and S were on average 6 to 7% larger than all-electron PySCF's, by up to 0.6 eV, and some metals' were off by as large a share or more. A small shift whose initial- and final-state parts nearly cancel can be off by a larger one. A member with unlike atoms of an element gives the sort that its note names. Unless the quantity names an element, that atom can be of another element from one member to the next, as the one that binds comes first. Outside metals each face has its own zero, its vacuum level, so a change of binding energy between faces includes that of their potentials, and spectra wouldn't show it as it stands. Members can differ in their site and coverage, and their own records have the known errors."], "members": [{"member": "bare MgO(100)", "note": "2p3/2 of Si in SiH2Cl2, bonded to 2 H and 2 Cl, and to O of the surface; its sort is unchecked against measurements", "r²SCAN": 106.31, "HSE06": 106.34, "PBEsol": 106.18}, {"member": "bare α-Al₂O₃(0001)", "note": "2p3/2 of Si in SiH2Cl2, bonded to 2 H and 2 Cl; its own record has a doubt; its sort is unchecked against measurements", "r²SCAN": 108.6, "HSE06": 108.7, "PBEsol": 108.4}, {"member": "bare anatase TiO₂(101)", "note": "2p3/2 of Si in SiH2Cl2, bonded to 2 H and 2 Cl; its sort is unchecked against measurements", "r²SCAN": 108.38, "HSE06": 108.47, "PBEsol": 108.18}, {"member": "bare monoclinic ZrO₂(-111)", "note": "2p3/2 of Si in SiH2Cl2, bonded to 2 H and 2 Cl, and to O of the surface; its sort is unchecked against measurements", "r²SCAN": 106.94, "HSE06": 107.04, "PBEsol": 106.79}], "agreement": {"margin": 0.1, "all methods": {"on_each_member's_sign": {"agree": 4, "disagree": 0}, "on_each_pair's_order": {"agree": 6, "disagree": 0}}, "HSE06 against r²SCAN": {"on_each_member's_sign": {"agree": 4, "disagree": 0}, "on_each_pair's_order": {"agree": 6, "disagree": 0}, "mean_difference": 0.08, "mean_absolute_difference_as_percent_of_the_mean_size": 0.1, "mean_absolute_difference_in_changes_between_members_as_percent_of_their_mean_size": 2.6}, "PBEsol against r²SCAN": {"on_each_member's_sign": {"agree": 4, "disagree": 0}, "on_each_pair's_order": {"agree": 6, "disagree": 0}, "mean_difference": -0.17, "mean_absolute_difference_as_percent_of_the_mean_size": 0.2, "mean_absolute_difference_in_changes_between_members_as_percent_of_their_mean_size": 3.1}}}, {"quantity": "shift from free SiH2Cl2's Si bonded to 2 H and 2 Cl, in eV", "methods_and_checks": ["Plane-wave PAW DFT in VASP 6.6.1, as the difference of total energies with and without a core hole, corrected on a surface for the hole's periodic images. Each functional takes the same structure, which r²SCAN+rVV10 in our DFT code relaxed, mostly from a learned potential's proposal. Each element's binding energies are tied to one measured line, so the functionals' agreement on their size shows little, and it's their changes between members that test them. The runs have a frozen core, and on our test molecules r²SCAN's 2p shifts of Al, Si, P and S were on average 6 to 7% larger than all-electron PySCF's, by up to 0.6 eV, and some metals' were off by as large a share or more. A small shift whose initial- and final-state parts nearly cancel can be off by a larger one. A member with unlike atoms of an element gives the sort that its note names. Unless the quantity names an element, that atom can be of another element from one member to the next, as the one that binds comes first. Outside metals each face has its own zero, its vacuum level, so a change of binding energy between faces includes that of their potentials, and spectra wouldn't show it as it stands. Members can differ in their site and coverage, and their own records have the known errors."], "members": [{"member": "bare MgO(100)", "note": "2p3/2 of Si in SiH2Cl2, bonded to 2 H and 2 Cl, and to O of the surface; counted from free SiH2Cl2's Si bonded to 2 H and 2 Cl; its sort is unchecked against measurements", "r²SCAN": -2.54, "HSE06": -2.55, "PBEsol": -2.56}, {"member": "bare α-Al₂O₃(0001)", "note": "2p3/2 of Si in SiH2Cl2, bonded to 2 H and 2 Cl; counted from free SiH2Cl2's Si bonded to 2 H and 2 Cl; its own record has a doubt; its sort is unchecked against measurements", "r²SCAN": -0.25, "HSE06": -0.19, "PBEsol": -0.33}, {"member": "bare anatase TiO₂(101)", "note": "2p3/2 of Si in SiH2Cl2, bonded to 2 H and 2 Cl; counted from free SiH2Cl2's Si bonded to 2 H and 2 Cl; its sort is unchecked against measurements", "r²SCAN": -0.47, "HSE06": -0.42, "PBEsol": -0.55}, {"member": "bare monoclinic ZrO₂(-111)", "note": "2p3/2 of Si in SiH2Cl2, bonded to 2 H and 2 Cl, and to O of the surface; counted from free SiH2Cl2's Si bonded to 2 H and 2 Cl; its sort is unchecked against measurements", "r²SCAN": -1.91, "HSE06": -1.84, "PBEsol": -1.95}], "agreement": {"margin": 0.1, "all methods": {"on_each_member's_sign": {"agree": 4, "disagree": 0}, "on_each_pair's_order": {"agree": 6, "disagree": 0}}, "HSE06 against r²SCAN": {"on_each_member's_sign": {"agree": 4, "disagree": 0}, "on_each_pair's_order": {"agree": 6, "disagree": 0}, "mean_difference": 0.0425, "mean_absolute_difference_as_percent_of_the_mean_size": 3.7, "mean_absolute_difference_in_changes_between_members_as_percent_of_their_mean_size": 3.0}, "PBEsol against r²SCAN": {"on_each_member's_sign": {"agree": 4, "disagree": 0}, "on_each_pair's_order": {"agree": 6, "disagree": 0}, "mean_difference": -0.055, "mean_absolute_difference_as_percent_of_the_mean_size": 4.3, "mean_absolute_difference_in_changes_between_members_as_percent_of_their_mean_size": 2.6}}}, {"quantity": "Cl 2p3/2 binding energy from the clean face's vacuum level, in eV", "methods_and_checks": ["Plane-wave PAW DFT in VASP 6.6.1, as the difference of total energies with and without a core hole, corrected on a surface for the hole's periodic images. Each functional takes the same structure, which r²SCAN+rVV10 in our DFT code relaxed, mostly from a learned potential's proposal. Each element's binding energies are tied to one measured line, so the functionals' agreement on their size shows little, and it's their changes between members that test them. The runs have a frozen core, and on our test molecules r²SCAN's 2p shifts of Al, Si, P and S were on average 6 to 7% larger than all-electron PySCF's, by up to 0.6 eV, and some metals' were off by as large a share or more. A small shift whose initial- and final-state parts nearly cancel can be off by a larger one. A member with unlike atoms of an element gives the sort that its note names. Unless the quantity names an element, that atom can be of another element from one member to the next, as the one that binds comes first. Outside metals each face has its own zero, its vacuum level, so a change of binding energy between faces includes that of their potentials, and spectra wouldn't show it as it stands. Members can differ in their site and coverage, and their own records have the known errors."], "members": [{"member": "bare MgO(100)", "note": "2p3/2 of Cl in SiH2Cl2, bonded to Si, and to Mg of the surface; its sort is unchecked against measurements", "r²SCAN": 203.02, "HSE06": 202.94, "PBEsol": 203.06}, {"member": "bare α-Al₂O₃(0001)", "note": "2p3/2 of Cl in SiH2Cl2, bonded to Si, and to Al of the surface; its own record has a doubt; its sort is unchecked against measurements", "r²SCAN": 206.62, "HSE06": 206.62, "PBEsol": 206.53}, {"member": "bare anatase TiO₂(101)", "note": "2p3/2 of Cl in SiH2Cl2, bonded to Si, and to Ti of the surface; its sort is unchecked against measurements", "r²SCAN": 206.03, "HSE06": 206.05, "PBEsol": 205.93}, {"member": "bare monoclinic ZrO₂(-111)", "note": "2p3/2 of Cl in SiH2Cl2, bonded to Si, and to Zr of the surface; its sort is unchecked against measurements", "r²SCAN": 204.43, "HSE06": 204.44, "PBEsol": 204.42}], "agreement": {"margin": 0.1, "all methods": {"on_each_member's_sign": {"agree": 4, "disagree": 0}, "on_each_pair's_order": {"agree": 6, "disagree": 0}}, "HSE06 against r²SCAN": {"on_each_member's_sign": {"agree": 4, "disagree": 0}, "on_each_pair's_order": {"agree": 6, "disagree": 0}, "mean_difference": -0.0125, "mean_absolute_difference_as_percent_of_the_mean_size": 0.0, "mean_absolute_difference_in_changes_between_members_as_percent_of_their_mean_size": 2.5}, "PBEsol against r²SCAN": {"on_each_member's_sign": {"agree": 4, "disagree": 0}, "on_each_pair's_order": {"agree": 6, "disagree": 0}, "mean_difference": -0.04, "mean_absolute_difference_as_percent_of_the_mean_size": 0.0, "mean_absolute_difference_in_changes_between_members_as_percent_of_their_mean_size": 4.0}}}, {"quantity": "shift from free SiH2Cl2's Cl bonded to Si, in eV", "methods_and_checks": ["Plane-wave PAW DFT in VASP 6.6.1, as the difference of total energies with and without a core hole, corrected on a surface for the hole's periodic images. Each functional takes the same structure, which r²SCAN+rVV10 in our DFT code relaxed, mostly from a learned potential's proposal. Each element's binding energies are tied to one measured line, so the functionals' agreement on their size shows little, and it's their changes between members that test them. The runs have a frozen core, and on our test molecules r²SCAN's 2p shifts of Al, Si, P and S were on average 6 to 7% larger than all-electron PySCF's, by up to 0.6 eV, and some metals' were off by as large a share or more. A small shift whose initial- and final-state parts nearly cancel can be off by a larger one. A member with unlike atoms of an element gives the sort that its note names. Unless the quantity names an element, that atom can be of another element from one member to the next, as the one that binds comes first. Outside metals each face has its own zero, its vacuum level, so a change of binding energy between faces includes that of their potentials, and spectra wouldn't show it as it stands. Members can differ in their site and coverage, and their own records have the known errors."], "members": [{"member": "bare MgO(100)", "note": "2p3/2 of Cl in SiH2Cl2, bonded to Si, and to Mg of the surface; counted from free SiH2Cl2's Cl bonded to Si; its sort is unchecked against measurements", "r²SCAN": -3.43, "HSE06": -3.5, "PBEsol": -3.39}, {"member": "bare α-Al₂O₃(0001)", "note": "2p3/2 of Cl in SiH2Cl2, bonded to Si, and to Al of the surface; counted from free SiH2Cl2's Cl bonded to Si; its own record has a doubt; its sort is unchecked against measurements", "r²SCAN": 0.17, "HSE06": 0.18, "PBEsol": 0.08}, {"member": "bare anatase TiO₂(101)", "note": "2p3/2 of Cl in SiH2Cl2, bonded to Si, and to Ti of the surface; counted from free SiH2Cl2's Cl bonded to Si; its sort is unchecked against measurements", "r²SCAN": -0.43, "HSE06": -0.38, "PBEsol": -0.52}, {"member": "bare monoclinic ZrO₂(-111)", "note": "2p3/2 of Cl in SiH2Cl2, bonded to Si, and to Zr of the surface; counted from free SiH2Cl2's Cl bonded to Si; its sort is unchecked against measurements", "r²SCAN": -2.02, "HSE06": -1.99, "PBEsol": -2.03}], "agreement": {"margin": 0.1, "all methods": {"on_each_member's_sign": {"agree": 3, "disagree": 0, "too_close_to_tell": 1}, "on_each_pair's_order": {"agree": 6, "disagree": 0}}, "HSE06 against r²SCAN": {"on_each_member's_sign": {"agree": 4, "disagree": 0}, "on_each_pair's_order": {"agree": 6, "disagree": 0}, "mean_difference": 0.005, "mean_absolute_difference_as_percent_of_the_mean_size": 2.6, "mean_absolute_difference_in_changes_between_members_as_percent_of_their_mean_size": 3.1}, "PBEsol against r²SCAN": {"on_each_member's_sign": {"agree": 3, "disagree": 0, "too_close_to_tell": 1}, "on_each_pair's_order": {"agree": 6, "disagree": 0}, "mean_difference": -0.0375, "mean_absolute_difference_as_percent_of_the_mean_size": 3.8, "mean_absolute_difference_in_changes_between_members_as_percent_of_their_mean_size": 3.8}}}, {"quantity": "shift from the substrate's own line, of a surface atom that the species has changed, in eV", "methods_and_checks": ["Plane-wave PAW DFT in VASP 6.6.1, as the difference of total energies with and without a core hole, corrected on a surface for the hole's periodic images. Each functional takes the same structure, which r²SCAN+rVV10 in our DFT code relaxed, mostly from a learned potential's proposal. Each element's binding energies are tied to one measured line, so the functionals' agreement on their size shows little, and it's their changes between members that test them. The runs have a frozen core, and on our test molecules r²SCAN's 2p shifts of Al, Si, P and S were on average 6 to 7% larger than all-electron PySCF's, by up to 0.6 eV, and some metals' were off by as large a share or more. A small shift whose initial- and final-state parts nearly cancel can be off by a larger one. A member with unlike atoms of an element gives the sort that its note names. Unless the quantity names an element, that atom can be of another element from one member to the next, as the one that binds comes first. Outside metals each face has its own zero, its vacuum level, so a change of binding energy between faces includes that of their potentials, and spectra wouldn't show it as it stands. Members can differ in their site and coverage, and their own records have the known errors."], "members": [{"member": "bare MgO(100)", "note": "2p3/2 of surface Mg bonded to 5 O, and to Cl of the species; its sort is unchecked against measurements", "r²SCAN": 0.73, "HSE06": 0.76, "PBEsol": 0.7}, {"member": "bare α-Al₂O₃(0001)", "note": "2p3/2 of surface Al bonded to 3 O, and to Cl of the species; its own record has a doubt; its sort is unchecked against measurements", "r²SCAN": 0.22, "HSE06": 0.3, "PBEsol": 0.29}, {"member": "bare anatase TiO₂(101)", "note": "2p3/2 of surface Ti bonded to 5 O, and to Cl of the species; its sort is unchecked against measurements", "r²SCAN": -0.11, "HSE06": -0.17, "PBEsol": -0.1}, {"member": "bare monoclinic ZrO₂(-111)", "note": "3d5/2 of surface Zr bonded to 6 O, and to Cl of the species; its sort is unchecked against measurements", "r²SCAN": 0.1, "HSE06": 0.12, "PBEsol": 0.08}], "agreement": {"margin": 0.1, "all methods": {"on_each_member's_sign": {"agree": 2, "disagree": 0, "too_close_to_tell": 2}, "on_each_pair's_order": {"agree": 6, "disagree": 0}}, "HSE06 against r²SCAN": {"on_each_member's_sign": {"agree": 3, "disagree": 0, "too_close_to_tell": 1}, "on_each_pair's_order": {"agree": 6, "disagree": 0}, "mean_difference": 0.0175, "mean_absolute_difference_as_percent_of_the_mean_size": 16.4, "mean_absolute_difference_in_changes_between_members_as_percent_of_their_mean_size": 16.3}, "PBEsol against r²SCAN": {"on_each_member's_sign": {"agree": 2, "disagree": 0, "too_close_to_tell": 2}, "on_each_pair's_order": {"agree": 6, "disagree": 0}, "mean_difference": 0.0075, "mean_absolute_difference_as_percent_of_the_mean_size": 11.2, "mean_absolute_difference_in_changes_between_members_as_percent_of_their_mean_size": 12.5}}}]}